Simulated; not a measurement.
{"formula": "Ca2Pd6P", "space_group": "R-3m", "property": "relaxed structure and formation energy", "method": {"name": "r²SCAN", "program": "dft", "known_error": "On alloys and other crystals with few anions or none in our tests, it missed measured formation enthalpies by 0.05 eV per atom and volumes by 1.5% on average. Its competing phases and elements may have used any of our builds. Put on one zero, their energies agreed within 0.13 meV per atom in nine of ten, but about one magnetic run in fifty ended in another state."}, "notes": ["A learned potential took the relaxation's first steps, and DFT finished it. No distortion of lower symmetry was looked for, except any that an order of spins or orbitals brings, so the crystal may be unstable against one.", "The hull is built from a list of measured and predicted phases of these elements, in the same method. Most of those were relaxed by a learned potential and then loosely by DFT, which in a few left the potential's cell as it was.", "In our tests the cohesive energies of 22 transition metals missed by 0.4 eV per atom on average, and a compound carries its elements' errors in proportion.", "The states at the Fermi level are averaged over about 0.1 eV.", "The formation energy is relative to fcc Ca, fcc Pd (ferromagnetic in r²SCAN, unlike the real metal; the moments lower that metal by about 10 meV per Pd atom) and black P (measured enthalpies usually start from red P or else from white P, which lies higher)."], "structure": {"cell": {"a": 5.856, "c": 15.741}, "sites": [["Ca", "6c", 0, 0, 0.2605], ["Pd", "18h", 0.161, 0.839, 0.5717], ["P", "3a", 0, 0, 0]], "relaxed_in": "r²SCAN", "before_relaxation": {"source": "a guess, made by putting other elements into another crystal's structure, and relaxing or resizing it with learned potentials", "space_group": "R-3m", "cell": {"a": 5.926, "c": 15.494}, "sites": [["Ca", "6c", 0, 0, 0.2591], ["Pd", "18h", 0.1601, 0.8399, 0.573], ["P", "3a", 0, 0, 0]]}}, "values": {"formation_energy_eV_per_atom": -0.799, "energy_above_hull_meV_per_atom": 0, "cohesive_energy_eV_per_atom": 4.37, "band_gap_eV": 0.0, "states_at_fermi_level_per_eV_per_atom": 0.26, "unenhanced_sommerfeld_coefficient_mJ_per_K2_per_mol_of_atoms": 0.62, "density_g_per_cm3": 7.99, "volume_Å3_per_atom": 17.31, "magnetic_order": "none", "dimensions_of_bonding": 3, "is_polar": false, "nearest_neighbours_Å": {"Pd–P": 2.3, "Ca–Pd": 2.95}, "neighbours": {"Ca": "12 Pd (6 at 2.95, 3 at 3.11 and 3 at 3.14 Å)", "Pd": "1 P at 2.30 Å, 6 Pd (2 at 2.79, 2 at 2.83 and 2 at 3.03 Å) and 4 Ca (2 at 2.95, 1 at 3.11 and 1 at 3.14 Å)", "P": "6 Pd at 2.30 Å [PPd₆ octahedron, angles 82 to 98°]"}, "lowest_mixture_of_other_formulas": [{"formula": "CaPd2", "space_group": "Fd-3m", "share_of_atoms": 0.458, "formation_energy_eV_per_atom": -0.716, "structure_is_from": "the Materials Project"}, {"formula": "Ca3Pd20P6", "space_group": "Fm-3m", "share_of_atoms": 0.403, "formation_energy_eV_per_atom": -0.703, "structure_is_from": "Alexandria"}, {"formula": "CaPd3P", "space_group": "Aea2", "share_of_atoms": 0.139, "formation_energy_eV_per_atom": -0.852, "structure_is_from": "OQMD"}], "energy_above_that_mixture_meV_per_atom": -70}, "notes_on_the_results": {"notes": ["Learned potentials relaxed some other structures of this formula and put them higher, and DFT didn't calculate them. The nearest is in space group C2/m, and is estimated to lie about 75 meV per atom higher.", "The relaxed crystal is itself among the listed phases, one built by analogy with a form of Ca₂Pd₆Si.", "No lower state came from starting with parallel spins."]}, "run_times": {"relaxation_and_ground_state": ["The learned potential PET-MAD, first guess at the structure, which DFT may not use (9 atoms): 8 s on 4 vCPUs (AMD EPYC).", "r²SCAN single point, 5 runs (9 atoms): from 8 s (6×6×6 k-mesh, light settings) to 19 s (9×9×9 k-mesh) on 4 vCPUs (AMD EPYC), summing to 61 s.", "r²SCAN relaxation (9 atoms, 320 k-points, 6 steps): 9 s on 16 vCPUs (AMD EPYC).", "r²SCAN single point with band energies (9 atoms, 7×7×7 k-mesh, bands at 162 k-points): 12 s on 16 vCPUs (AMD EPYC).", "Together these used 10 vCPU-minutes."]}}